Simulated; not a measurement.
{"series": "Core levels of the products of the adsorption of InMe3 on Ru(0001)", "what_changes": "how the surface is ended", "about": "These values are gathered from the members' own records, and the series may have further members that aren't given here. A pair of members is compared in the methods that have both. The methods disagree on it if two put it in opposite orders, each by more than any stated margin, and it's otherwise too close to tell if one is within that margin. Signs are counted likewise. A percentage is null where the mean size is within the margin. Agreement between methods doesn't show that they're right.", "quantities": [{"quantity": "In 3d5/2 binding energy from the Fermi level, in eV", "methods_and_checks": ["Plane-wave PAW DFT in VASP 6.6.1, as the difference of total energies with and without a core hole, corrected on a surface for the hole's periodic images. Each functional takes the same structure, which r²SCAN+rVV10 in our DFT code relaxed, mostly from a learned potential's proposal. Each element's binding energies are tied to one measured line, so the functionals' agreement on their size shows little, and it's their changes between members that test them. The runs have a frozen core, and on our test molecules r²SCAN's 2p shifts of Al, Si, P and S were on average 6 to 7% larger than all-electron PySCF's, by up to 0.6 eV, and some metals' were off by as large a share or more. A small shift whose initial- and final-state parts nearly cancel can be off by a larger one. A member with unlike atoms of an element gives the sort that its note names. Unless the quantity names an element, that atom can be of another element from one member to the next, as the one that binds comes first. Outside metals each face has its own zero, its vacuum level, so a change of binding energy between faces includes that of their potentials, and spectra wouldn't show it as it stands. Members can differ in their site and coverage, and their own records have the known errors."], "members": [{"member": "bare Ru(0001)", "note": "3d5/2 of In in CH3In, bonded to C, and to 3 Ru of the surface; its sort is unchecked against measurements", "r²SCAN": 443.67, "RPBE": 443.74, "PBEsol": 443.74}, {"member": "Ru(0001), with a quarter layer of O in hcp hollows (2×2)", "note": "3d5/2 of In in CH3In, bonded to C, and to 3 Ru of the surface; its sort is unchecked against measurements", "r²SCAN": 444.01, "RPBE": 444.02, "PBEsol": 444.0}], "agreement": {"margin": 0.1, "all methods": {"on_each_member's_sign": {"agree": 2, "disagree": 0}, "on_each_pair's_order": {"agree": 1, "disagree": 0}}, "RPBE against r²SCAN": {"on_each_member's_sign": {"agree": 2, "disagree": 0}, "on_each_pair's_order": {"agree": 1, "disagree": 0}, "mean_difference": 0.04, "mean_absolute_difference_as_percent_of_the_mean_size": 0.0, "mean_absolute_difference_in_changes_between_members_as_percent_of_their_mean_size": 17.6}, "PBEsol against r²SCAN": {"on_each_member's_sign": {"agree": 2, "disagree": 0}, "on_each_pair's_order": {"agree": 1, "disagree": 0}, "mean_difference": 0.03, "mean_absolute_difference_as_percent_of_the_mean_size": 0.0, "mean_absolute_difference_in_changes_between_members_as_percent_of_their_mean_size": 23.5}}}, {"quantity": "shift from free InMe3's In bonded to 3 C, in eV", "methods_and_checks": ["Plane-wave PAW DFT in VASP 6.6.1, as the difference of total energies with and without a core hole, corrected on a surface for the hole's periodic images. Each functional takes the same structure, which r²SCAN+rVV10 in our DFT code relaxed, mostly from a learned potential's proposal. Each element's binding energies are tied to one measured line, so the functionals' agreement on their size shows little, and it's their changes between members that test them. The runs have a frozen core, and on our test molecules r²SCAN's 2p shifts of Al, Si, P and S were on average 6 to 7% larger than all-electron PySCF's, by up to 0.6 eV, and some metals' were off by as large a share or more. A small shift whose initial- and final-state parts nearly cancel can be off by a larger one. A member with unlike atoms of an element gives the sort that its note names. Unless the quantity names an element, that atom can be of another element from one member to the next, as the one that binds comes first. Outside metals each face has its own zero, its vacuum level, so a change of binding energy between faces includes that of their potentials, and spectra wouldn't show it as it stands. Members can differ in their site and coverage, and their own records have the known errors."], "members": [{"member": "bare Ru(0001)", "note": "3d5/2 of In in CH3In, bonded to C, and to 3 Ru of the surface; counted from free InMe3's In bonded to 3 C; its sort is unchecked against measurements", "r²SCAN": -1.77, "RPBE": -1.8, "PBEsol": -1.59}, {"member": "Ru(0001), with a quarter layer of O in hcp hollows (2×2)", "note": "3d5/2 of In in CH3In, bonded to C, and to 3 Ru of the surface; counted from free InMe3's In bonded to 3 C; its sort is unchecked against measurements", "r²SCAN": -1.28, "RPBE": -1.35, "PBEsol": -1.21}], "agreement": {"margin": 0.1, "all methods": {"on_each_member's_sign": {"agree": 2, "disagree": 0}, "on_each_pair's_order": {"agree": 1, "disagree": 0}}, "RPBE against r²SCAN": {"on_each_member's_sign": {"agree": 2, "disagree": 0}, "on_each_pair's_order": {"agree": 1, "disagree": 0}, "mean_difference": -0.05, "mean_absolute_difference_as_percent_of_the_mean_size": 3.3, "mean_absolute_difference_in_changes_between_members_as_percent_of_their_mean_size": 8.2}, "PBEsol against r²SCAN": {"on_each_member's_sign": {"agree": 2, "disagree": 0}, "on_each_pair's_order": {"agree": 1, "disagree": 0}, "mean_difference": 0.125, "mean_absolute_difference_as_percent_of_the_mean_size": 8.2, "mean_absolute_difference_in_changes_between_members_as_percent_of_their_mean_size": 22.4}}}, {"quantity": "C 1s binding energy from the Fermi level, in eV", "methods_and_checks": ["Plane-wave PAW DFT in VASP 6.6.1, as the difference of total energies with and without a core hole, corrected on a surface for the hole's periodic images. Each functional takes the same structure, which r²SCAN+rVV10 in our DFT code relaxed, mostly from a learned potential's proposal. Each element's binding energies are tied to one measured line, so the functionals' agreement on their size shows little, and it's their changes between members that test them. The runs have a frozen core, and on our test molecules r²SCAN's 2p shifts of Al, Si, P and S were on average 6 to 7% larger than all-electron PySCF's, by up to 0.6 eV, and some metals' were off by as large a share or more. A small shift whose initial- and final-state parts nearly cancel can be off by a larger one. A member with unlike atoms of an element gives the sort that its note names. Unless the quantity names an element, that atom can be of another element from one member to the next, as the one that binds comes first. Outside metals each face has its own zero, its vacuum level, so a change of binding energy between faces includes that of their potentials, and spectra wouldn't show it as it stands. Members can differ in their site and coverage, and their own records have the known errors."], "members": [{"member": "bare Ru(0001)", "note": "1s of C in CH3, bonded to 3 H, and to 3 Ru of the surface; its sort is unchecked against measurements", "r²SCAN": 284.16, "RPBE": 284.23, "PBEsol": 284.28}, {"member": "Ru(0001), with a quarter layer of O in hcp hollows (2×2)", "note": "1s of C in CH3, bonded to 3 H, and to Ru of the surface; its sort is unchecked against measurements", "r²SCAN": 282.56, "RPBE": 282.67, "PBEsol": 282.7}], "agreement": {"margin": 0.1, "all methods": {"on_each_member's_sign": {"agree": 2, "disagree": 0}, "on_each_pair's_order": {"agree": 1, "disagree": 0}}, "RPBE against r²SCAN": {"on_each_member's_sign": {"agree": 2, "disagree": 0}, "on_each_pair's_order": {"agree": 1, "disagree": 0}, "mean_difference": 0.09, "mean_absolute_difference_as_percent_of_the_mean_size": 0.0, "mean_absolute_difference_in_changes_between_members_as_percent_of_their_mean_size": 2.5}, "PBEsol against r²SCAN": {"on_each_member's_sign": {"agree": 2, "disagree": 0}, "on_each_pair's_order": {"agree": 1, "disagree": 0}, "mean_difference": 0.13, "mean_absolute_difference_as_percent_of_the_mean_size": 0.0, "mean_absolute_difference_in_changes_between_members_as_percent_of_their_mean_size": 1.3}}}, {"quantity": "shift from free InMe3's C bonded to 3 H and In, in eV", "methods_and_checks": ["Plane-wave PAW DFT in VASP 6.6.1, as the difference of total energies with and without a core hole, corrected on a surface for the hole's periodic images. Each functional takes the same structure, which r²SCAN+rVV10 in our DFT code relaxed, mostly from a learned potential's proposal. Each element's binding energies are tied to one measured line, so the functionals' agreement on their size shows little, and it's their changes between members that test them. The runs have a frozen core, and on our test molecules r²SCAN's 2p shifts of Al, Si, P and S were on average 6 to 7% larger than all-electron PySCF's, by up to 0.6 eV, and some metals' were off by as large a share or more. A small shift whose initial- and final-state parts nearly cancel can be off by a larger one. A member with unlike atoms of an element gives the sort that its note names. Unless the quantity names an element, that atom can be of another element from one member to the next, as the one that binds comes first. Outside metals each face has its own zero, its vacuum level, so a change of binding energy between faces includes that of their potentials, and spectra wouldn't show it as it stands. Members can differ in their site and coverage, and their own records have the known errors."], "members": [{"member": "bare Ru(0001)", "note": "1s of C in CH3, bonded to 3 H, and to 3 Ru of the surface; counted from free InMe3's C bonded to 3 H and In; its sort is unchecked against measurements", "r²SCAN": -0.14, "RPBE": -0.23, "PBEsol": -0.01}, {"member": "Ru(0001), with a quarter layer of O in hcp hollows (2×2)", "note": "1s of C in CH3, bonded to 3 H, and to Ru of the surface; counted from free InMe3's C bonded to 3 H and In; its sort is unchecked against measurements", "r²SCAN": -1.58, "RPBE": -1.63, "PBEsol": -1.47}], "agreement": {"margin": 0.1, "all methods": {"on_each_member's_sign": {"agree": 1, "disagree": 0, "too_close_to_tell": 1}, "on_each_pair's_order": {"agree": 1, "disagree": 0}}, "RPBE against r²SCAN": {"on_each_member's_sign": {"agree": 2, "disagree": 0}, "on_each_pair's_order": {"agree": 1, "disagree": 0}, "mean_difference": -0.07, "mean_absolute_difference_as_percent_of_the_mean_size": 8.1, "mean_absolute_difference_in_changes_between_members_as_percent_of_their_mean_size": 2.8}, "PBEsol against r²SCAN": {"on_each_member's_sign": {"agree": 1, "disagree": 0, "too_close_to_tell": 1}, "on_each_pair's_order": {"agree": 1, "disagree": 0}, "mean_difference": 0.12, "mean_absolute_difference_as_percent_of_the_mean_size": 14.0, "mean_absolute_difference_in_changes_between_members_as_percent_of_their_mean_size": 1.4}}}, {"quantity": "shift from the substrate's own line, of a surface atom that the species has changed, in eV", "methods_and_checks": ["Plane-wave PAW DFT in VASP 6.6.1, as the difference of total energies with and without a core hole, corrected on a surface for the hole's periodic images. Each functional takes the same structure, which r²SCAN+rVV10 in our DFT code relaxed, mostly from a learned potential's proposal. Each element's binding energies are tied to one measured line, so the functionals' agreement on their size shows little, and it's their changes between members that test them. The runs have a frozen core, and on our test molecules r²SCAN's 2p shifts of Al, Si, P and S were on average 6 to 7% larger than all-electron PySCF's, by up to 0.6 eV, and some metals' were off by as large a share or more. A small shift whose initial- and final-state parts nearly cancel can be off by a larger one. A member with unlike atoms of an element gives the sort that its note names. Unless the quantity names an element, that atom can be of another element from one member to the next, as the one that binds comes first. Outside metals each face has its own zero, its vacuum level, so a change of binding energy between faces includes that of their potentials, and spectra wouldn't show it as it stands. Members can differ in their site and coverage, and their own records have the known errors."], "members": [{"member": "bare Ru(0001)", "note": "3d5/2 of surface Ru bonded to 9 Ru, and to C of the species; its sort is unchecked against measurements", "r²SCAN": -0.22, "RPBE": -0.22, "PBEsol": -0.19}, {"member": "Ru(0001), with a quarter layer of O in hcp hollows (2×2)", "note": "3d5/2 of surface Ru bonded to 9 Ru, and to C of the species; its sort is unchecked against measurements", "r²SCAN": -0.36, "RPBE": -0.34, "PBEsol": -0.33}], "agreement": {"margin": 0.1, "all methods": {"on_each_member's_sign": {"agree": 2, "disagree": 0}, "on_each_pair's_order": {"agree": 1, "disagree": 0}}, "RPBE against r²SCAN": {"on_each_member's_sign": {"agree": 2, "disagree": 0}, "on_each_pair's_order": {"agree": 1, "disagree": 0}, "mean_difference": 0.01, "mean_absolute_difference_as_percent_of_the_mean_size": 3.4, "mean_absolute_difference_in_changes_between_members_as_percent_of_their_mean_size": 14.3}, "PBEsol against r²SCAN": {"on_each_member's_sign": {"agree": 2, "disagree": 0}, "on_each_pair's_order": {"agree": 1, "disagree": 0}, "mean_difference": 0.03, "mean_absolute_difference_as_percent_of_the_mean_size": 10.3, "mean_absolute_difference_in_changes_between_members_as_percent_of_their_mean_size": 0.0}}}]}